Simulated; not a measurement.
{"formula": "SrPb2CdCl8", "space_group": "P2/m", "property": "effective masses", "method": {"name": "r²SCAN+rVV10 without spin–orbit coupling or phonons, as the bare bands' conductivity masses, averaged over each edge's carriers at 300 K", "program": "The DFT code and BoltzTraP2 26.3.1", "known_error": "Without spin–orbit coupling, masses in compounds of Tl, Pb, Bi, Po or At can be far off, and in our tests on two lead chalcogenides were about four times the measured ones or more."}, "notes": ["A carrier's mass is the harmonic mean over directions.", "The distance to the next band is the least at one k-point, among the states within 0.1 eV of the edge.", "Spin–orbit coupling on its heavy atoms can change the masses markedly.", "Coordinates of k are in the reciprocal axes of the conventional cell.", "The remaining notes are on the crystal's structure and ground state.", "Without spin–orbit coupling, the gap in r²SCAN+rVV10 of a halide of Tl or Pb is typically about 10% too narrow.", "With spin–orbit coupling a gap in r²SCAN+rVV10 is usually too narrow, so it needn't be nearer the real one than the gap without."], "structure": {"cell": {"a": 6.387, "b": 8.515, "c": 6.548, "beta": 90.05}, "sites": [["Sr", "1a", 0, 0, 0], ["Pb", "2l", 0.5, 0.2606, 0.5], ["Cd", "1b", 0, 0.5, 0], ["Cl", "2m", 0.2515, 0, 0.639], ["Cl", "2n", 0.2292, 0.5, 0.6647], ["Cl", "4o", 0.2383, 0.27, 0.1401]], "relaxed_in": "r²SCAN+rVV10", "starting_structure": "a calculated one from the Alexandria database"}, "values": {"electron_mass_mₑ": 1.3, "electron_masses_by_direction_mₑ": {"at 11° from [10−1]": 0.83, "at 12° from [101]": 1.5, "along b": 2.5}, "electron_density_of_states_mass_mₑ": 2.3, "effective_density_of_conduction_states_at_300_K_per_cm3": 9e+19, "conduction_bottom_at": "near k = (0.3, 0, 0.35)", "distance_to_the_next_conduction_band_eV": 0.39, "hole_mass_mₑ": 1.2, "hole_masses_by_direction_mₑ": {"at 15° from [101]": 0.56, "at 16° from [10−1]": 2.0, "along b": 3.7}, "hole_density_of_states_mass_mₑ": 1.5, "effective_density_of_valence_states_at_300_K_per_cm3": 4.8e+19, "valence_top_at": "zone-boundary point k = (0.5, 0, 0)", "distance_to_the_next_valence_band_eV": 0.23}, "ground_state": {"method": "r²SCAN+rVV10", "program": "dft", "energy_above_hull_meV_per_atom": 71, "magnetic_order": "none"}, "run_times": {"this_property": ["r²SCAN+rVV10 single point with band energies, 5 runs (12 atoms, 36 k-points): from 5 s (bands at 52 k-points) to 18 s (bands at 277 k-points) on 16 vCPUs, summing to 55 s.", "r²SCAN+rVV10 single point with band energies (12 atoms, 36 k-points, bands at 1 k-point): 9 s on 4 vCPUs (Intel Xeon).", "BoltzTraP2, band interpolation and Boltzmann transport (12 atoms, 4 bands, 547 irreducible k-points): 6 s on 4 vCPUs (Intel Xeon).", "Together these used 16 vCPU-minutes."]}}